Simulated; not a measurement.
{"series": "Capture at the levels of As_Se in zinc-blende ZnSe", "what_changes": "the charge", "about": "These values are gathered from the members' own records, and the series may have further members that aren't given here. A pair of members is compared in the methods that have both. The methods disagree on it if two put it in opposite orders, each by more than any stated margin, and it's otherwise too close to tell if one is within that margin. Signs are counted likewise. A percentage is null where the mean size is within the margin. Agreement between methods doesn't show that they're right.", "quantities": [{"quantity": "the level above the valence band, in eV", "methods_and_checks": ["DFT, in supercells of 120 to 224 sites, with the screened hybrid HSE06, r²SCAN with 1/ε∞ of exact exchange (DD-r²SCAN), the middle-range hybrid HISS and plain r²SCAN. Each has its own band edges and its own curves, along the line between the two charges' minima. A small v is a vacancy. HSE06's levels passed their lab check, missing 55 measured ones, mostly in Si, Ge and GaN, by 0.13 eV on average (10% of the gap), while HISS's and r²SCAN's failed it. HSE06's differences within a host missed by 0.14 eV, nearly their own mean size, its only three in oxides were about 0.4 eV too shallow, and no gate oxide or silicon nitride was checked."], "members": [{"member": "(+1/0)", "note": "Its own record has further notes. It's outside the gap in r²SCAN.", "HSE06": 0.2, "DD-r²SCAN": 0.24, "HISS": 0.4, "r²SCAN": -0.36}, {"member": "(0/-1)", "note": "Its own record has further notes.", "HSE06": 0.57, "DD-r²SCAN": 0.71, "HISS": 0.76, "r²SCAN": 0.3}], "agreement": {"margin": 0.03, "all methods": {"on_each_pair's_order": {"disagree": 0}}, "DD-r²SCAN against HSE06": {"on_each_member's_sign": {"agree": 2, "disagree": 0}, "on_each_pair's_order": {"disagree": 0}, "mean_difference": 0.09, "mean_absolute_difference_as_percent_of_the_mean_size": 23.4, "mean_absolute_difference_in_changes_between_members_as_percent_of_their_mean_size": 27.0}, "HISS against HSE06": {"on_each_member's_sign": {"agree": 2, "disagree": 0}, "on_each_pair's_order": {"disagree": 0}, "mean_difference": 0.195, "mean_absolute_difference_as_percent_of_the_mean_size": 50.6, "mean_absolute_difference_in_changes_between_members_as_percent_of_their_mean_size": 2.7}, "r²SCAN against HSE06": {"on_each_pair's_order": {"disagree": 0}, "mean_difference": -0.415, "mean_absolute_difference_as_percent_of_the_mean_size": 107.8, "mean_absolute_difference_in_changes_between_members_as_percent_of_their_mean_size": 78.4}}}, {"quantity": "the mean of the two charges' relaxation energies, in eV", "methods_and_checks": ["DFT, in supercells of 120 to 224 sites, with the screened hybrid HSE06, r²SCAN with 1/ε∞ of exact exchange (DD-r²SCAN), the middle-range hybrid HISS and plain r²SCAN. Each has its own band edges and its own curves, along the line between the two charges' minima. A small v is a vacancy. These missed their lab check: 20 in HSE06, mostly in GaN, were too large by 0.17 eV on average (53% of their mean), as an offset and not a factor, though changes within a host were good to 28%."], "members": [{"member": "(+1/0)", "note": "Its own record has further notes. r²SCAN's rests on an extended curve. In HSE06 and DD-r²SCAN the relaxation energy of As_Se(+1) is from a calculated point that the curves leave out, where the carrier has partly spread.", "HSE06": 1.38, "DD-r²SCAN": 1.41, "HISS": 1.58}, {"member": "(0/-1)", "note": "Its own record has further notes. r²SCAN's rests on an extended curve.", "HSE06": 0.38, "DD-r²SCAN": 0.4, "HISS": 0.51, "r²SCAN": 0.2}]}, {"quantity": "the classical barrier to capturing an electron, in eV, where the level is in the gap and the curves give one under 2.5", "methods_and_checks": ["DFT, in supercells of 120 to 224 sites, with the screened hybrid HSE06, r²SCAN with 1/ε∞ of exact exchange (DD-r²SCAN), the middle-range hybrid HISS and plain r²SCAN. Each has its own band edges and its own curves, along the line between the two charges' minima. A small v is a vacancy. These missed their lab check: half of 16 in HSE06 were 0.12 to 2.3 eV where the measured activation energy is under 0.09, so a high one doesn't show that the real capture is slow."], "members": [{"member": "(+1/0)", "note": "Its own record has further notes. DD-r²SCAN's rests on an extended curve.", "HSE06": 0.0, "DD-r²SCAN": 0.0, "HISS": 0.0}, {"member": "(0/-1)", "note": "Its own record has further notes."}]}, {"quantity": "the classical barrier to capturing a hole, in eV, where the level is in the gap and the curves give one under 2.5", "methods_and_checks": ["DFT, in supercells of 120 to 224 sites, with the screened hybrid HSE06, r²SCAN with 1/ε∞ of exact exchange (DD-r²SCAN), the middle-range hybrid HISS and plain r²SCAN. Each has its own band edges and its own curves, along the line between the two charges' minima. A small v is a vacancy. These missed their lab check: half of 16 in HSE06 were 0.12 to 2.3 eV where the measured activation energy is under 0.09, so a high one doesn't show that the real capture is slow."], "members": [{"member": "(+1/0)", "note": "Its own record has further notes. HSE06's and DD-r²SCAN's rest on an extended curve.", "DD-r²SCAN": 0.09}, {"member": "(0/-1)", "note": "Its own record has further notes. HSE06's, DD-r²SCAN's, HISS's and r²SCAN's rest on an extended curve.", "HSE06": 0.08, "r²SCAN": 0.03}]}]}